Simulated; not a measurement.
{"formula": "La2Pt4InGe3", "space_group": "P-4m2", "property": "plasma frequency and Fermi velocity", "method": {"name": "r²SCAN", "program": "The DFT code and BoltzTraP2 26.3.1", "known_error": "In our tests on 28 metals, its plasma frequencies missed the measured ones by 13% in the median and were mostly too high, most of all in the magnets Fe and FeSn, at 1.7 and 2.6 times the measured."}, "notes": ["BoltzTraP2 interpolated the bands from 252 irreducible k-points. The sums over the Fermi surface are at 300 K, without spin–orbit coupling. The plasma frequency is Drude's, unscreened. All electrons are taken to have one mean free path λ, which isn't calculated. Correlations that make electrons heavier are left out."], "structure": {"cell": {"a": 4.404, "c": 10.433}, "sites": [["La", "2g", 0, 0.5, 0.2435], ["Pt", "1a", 0, 0, 0], ["Pt", "1b", 0.5, 0.5, 0], ["Pt", "2g", 0, 0.5, 0.6417], ["In", "1c", 0.5, 0.5, 0.5], ["Ge", "1d", 0, 0, 0.5], ["Ge", "2g", 0, 0.5, 0.8771]], "relaxed_in": "r²SCAN", "starting_structure": "a calculated one from the Alexandria database"}, "values": {"plasma_frequency_eV": 4.2, "rms_fermi_velocity_1e5_m_per_s": 5.12, "resistivity_times_mean_free_path_1e-16_ohm_m2": 15.3, "lowest_plasma_frequency_eV": 2.61, "highest_plasma_frequency_eV": 4.8, "resistivity_times_mean_free_path_along_best_axis_1e-16_ohm_m2": 11.7, "resistivity_times_mean_free_path_along_worst_axis_1e-16_ohm_m2": 39.5}, "ground_state": {"method": "r²SCAN", "program": "dft", "energy_above_hull_meV_per_atom": 25, "magnetic_order": "none"}, "notes_on_the_results": {"notes": ["The plasma frequency is 4.80 eV in the ab plane and 2.61 along c, with a root mean square of 4.20. On their own k-mesh, these sums have 0.52 states per eV and atom at the Fermi level.", "The resistivity times λ is 11.7 × 10⁻¹⁶ Ω m² in the ab plane and 39.5 along c, with a harmonic mean of 15.3."]}, "run_times": {"this_property": ["r²SCAN single point with band energies (10 atoms, 256 k-points, bands at 50 k-points): 29 s on 4 vCPUs (AMD EPYC).", "r²SCAN single point with band energies, 4 runs (10 atoms, 256 k-points): from 15 s (bands at 115 k-points) to 34 s (bands at 320 k-points) on 16 vCPUs (AMD EPYC), summing to 1.7 min.", "BoltzTraP2, band interpolation and Boltzmann transport, 3 runs (10 atoms, 7 bands): from 3 s (115 irreducible k-points) to 6 s (252 irreducible k-points) on 4 vCPUs (AMD EPYC), summing to 14 s.", "Together these used 30 vCPU-minutes."]}}